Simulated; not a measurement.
{"layers_of": "C", "formula": "C", "series": "Only the coverage changes.", "face": "tetragonal MoSi₂(112)", "about": "Part of a network of reactions for the thermal atomic layer deposition of MoSi2 on itself. The slab was cut from the crystal at rev-vdW-DF2's lattice (a = 3.215, c = 7.867 Å), and is 8.3 Å thick, with its lowest 57% of atoms held and Si outermost. In rev-vdW-DF2 it had the lowest surface energy of 19 endings of 9 low-index faces that aren't polar, each in its smallest cell, at chemical potentials midway between those of the film's equilibria with its two neighbouring solids. In rev-vdW-DF2's tests of this slab with Cl, CO and an adatom, a finer k-mesh than the energies' moved an energy of adsorption by up to 0.02 eV (1.8%), a wider cell (where the site was the same) by 0.03 eV (2.3%), and more held layers by 0.09 eV (7.4%), where the percentages are of those energies' mean size. Its outer atoms shift off their symmetric places, in patterns that lie within 0.02 eV a cell of one another. The film is taken to be this form of the crystal, though it may grow in another, or be amorphous.", "method": "Plane-wave PAW DFT in our DFT code. rev-vdW-DF2 made the structures and vibrations, from starts that learned potentials proposed, and r²SCAN+rVV10, optB88-vdW and RPBE are single points on those structures. optB88-vdW is close kin to rev-vdW-DF2, so their agreement shows little. RPBE has no dispersion, so it binds large fragments too weakly, to the slab and to each other. A star marks what is adsorbed. Energies are electronic, with no zero-point energy unless they say so. PET-MAD ran with D3 dispersion. The slab is Mo24Si60, with its lowest 48 atoms held, in a cell of 1.24 nm² by 22.5 Å, with a dipole correction. Its k-mesh is 2×2 shifted for structures and 3×3 for energies, which are extrapolated from a Gaussian smearing of 0.2 eV. Each energy had a search for lower electronic states. rev-vdW-DF2's also tested for a magnet, and the other methods have spin only where it found one. Each layer is the lowest that was found with every copy whole and touching the slab, and with no atom of the slab over about 1.8 Å from its site. It has to repeat with the cell, so an order that doesn't fit is missed. Copies may not come within bonding distance, of about 1.25 single bonds, except by metal, Si or B atoms, or as bare P. Nothing here tests a layer against breaking up, or against a compound of the film.", "known_errors": ["Against 9 binding energies of H, O and small molecules on Ru, Rh and Ir, derived from measurements, the mean absolute error was 0.33 eV (29% of the mean size) in rev-vdW-DF2, 0.49 (43%) in r²SCAN+rVV10, 0.33 (29%) in optB88-vdW and 0.29 (25%) in RPBE. In rev-vdW-DF2, all of them were too strong. RPBE's error is mostly that of NH₃ and two alkanes, which it binds too weakly or not at all. In rev-vdW-DF2, 7 differences between them of over 0.2 eV (0.61 on average) were 25% off, and 100% had the right sign. So rev-vdW-DF2 missed our pass mark (0.2 eV and 25%, with differences under 50% off and 85% right in sign). Trends between faces are barely tested. No measured case had a halogen, a precursor or a large ligand, or was on Mo or a compound.", "Against the 7 densest layers seen in vacuum on Ru and Rh, the mean absolute error was 0.10 of a layer (17% of the mean size) in rev-vdW-DF2, 0.14 (23%) in r²SCAN+rVV10, 0.10 (17%) in optB88-vdW and 0.08 (14%) in RPBE. Ours end where one more molecule binds by under 30 kT, partly at assumed temperatures, and Cl's and Br's were 56% and 31% too dense in rev-vdW-DF2, though slow sticking may limit the measured ones. Against 2 measured falls of binding with coverage on Ru, the mean absolute error was 0.18 eV (41% of the mean size) in rev-vdW-DF2, 0.15 (34%) in r²SCAN+rVV10, 0.18 (40%) in optB88-vdW and 0.07 (16%) in RPBE. So rev-vdW-DF2 met our pass mark (20% in the layers, and 0.2 eV and 50% in the falls). No measured case was of a large ligand, or on Mo or a compound.", "For 42 random fragments and faces, a search twice as long from another seed differed by 0.010 eV a copy on average over 216 counts (4% of their mean change with coverage), and 0.24 at worst, where no atom of the slab had moved by over 0.8 Å. Where one had, it was 0.037 eV a copy on average over 69 counts (11% of their mean change with coverage), and 0.23 at worst.", "In 54 random cases with no spin in the narrower cells, VASP's r²SCAN+rVV10 gave the changes in a copy's mean energy with coverage within 0.011 eV of this program's on average (2.4% of their mean size), and 0.05 eV at worst."], "search": "At each count the learned potential PET-MAD began 64 to 112 relaxations, of ordered and random arrangements and of changes to the lowest. Another learned potential also ranked the lowest, with short anneals. DFT relaxed up to 4 of each count, and a lower one may exist.", "reaction": "CH4(g) → C* + 2 H2(g)", "how_to_read": "A further copy's energy is the mean for those added since the row before. Structures have z from the clean slab's highest atom. Only the last listed copy vibrates, with everything else still, and it needn't be a typical one.", "clean_face_in_rev-vdW-DF2": {"sides_Å": [[12.86, 0.0], [-3.22, 9.64]], "repeats_of_its_smallest_cell": 6, "work_function_eV": 4.58, "highest_atoms_Å": "Si 4.80 4.79 -1.60; Si 8.02 1.57 -1.60; Si 11.23 4.79 -1.60; Si 1.59 1.57 -1.60; Si 1.59 8.00 -1.60; Si 8.01 8.00 -1.60; Mo 7.24 4.02 -1.16; Mo 10.45 0.81 -1.16; Mo 0.81 4.02 -1.16; Mo 4.02 0.81 -1.16; Mo 4.02 7.24 -1.16; Mo -2.41 7.24 -1.16; Si 6.43 6.37 -0.47; Si 9.65 3.15 -0.47; Si 0.00 6.37 -0.47; Si 3.22 3.15 -0.47; Si 3.21 9.58 -0.47; Si 9.64 9.58 -0.47; Si 5.81 2.31 0.00; Si 5.81 8.74 0.00; Si -0.62 2.31 0.00; Si -0.62 8.74 0.00; Si 2.60 5.52 0.00; Si 9.03 5.52 0.00"}, "layers": [{"copies": 1, "per_nm²": 0.8, "each_further_copy_eV": {"rev-vdW-DF2": 2.27, "r²SCAN+rVV10": 2.5, "optB88-vdW": 2.21, "RPBE": 2.59, "range": "0.38 eV, 16% of their mean size (0.29 eV without RPBE)", "signs": "agree"}, "in_rev-vdW-DF2": {"copies_by_their_bonds": {"C to 1 Mo and 2 Si": 1}, "bonds_to_the_slab_Å": {"C–Mo": "2.12", "C–Si": "1.79 to 1.80"}, "mean_bader_charge_e": -1.96, "work_function_eV": 4.67, "largest_move_of_a_slab_atom_Å": 0.52, "the_last_copy's_wavenumbers_cm-1": "395 507 815", "structure_Å": "C 4.14 8.65 0.49"}}, {"copies": 3, "per_nm²": 2.4, "mean_of_all_copies_eV": {"rev-vdW-DF2": 2.26, "r²SCAN+rVV10": 2.49, "optB88-vdW": 2.2, "RPBE": 2.62}, "in_rev-vdW-DF2": {"copies_by_their_bonds": {"C to 1 Mo and 2 Si": 2, "C to 4 Si": 1}, "bonds_to_the_slab_Å": {"C–Mo": "2.05 to 2.07", "C–Si": "1.83 to 2.11"}, "to_the_nearest_other_copy_Å": "3.10 to 3.13", "mean_bader_charge_e": -2.09, "work_function_eV": 4.65, "largest_move_of_a_slab_atom_Å": 0.89, "the_last_copy_is_bonded": "C to 4 Si", "the_last_copy's_wavenumbers_cm-1": "368 660 800", "structure_Å": "C 10.91 2.15 0.32; C -1.07 7.67 0.37; C 0.87 0.87 0.45"}}, {"copies": 6, "per_nm²": 4.8, "mean_of_all_copies_eV": {"rev-vdW-DF2": 2.3, "r²SCAN+rVV10": 2.5, "optB88-vdW": 2.23, "RPBE": 2.62}, "in_rev-vdW-DF2": {"copies_by_their_bonds": {"C to 1 Mo and 2 Si": 3, "C to 3 Si": 2, "C to 1 Mo and 4 Si": 1}, "bonds_to_the_slab_Å": {"C–Mo": "2.04 to 2.40", "C–Si": "1.78 to 2.43"}, "to_the_nearest_other_copy_Å": "3.01 to 5.02", "mean_bader_charge_e": -2.12, "work_function_eV": 5.02, "largest_move_of_a_slab_atom_Å": 1.41, "the_last_copy_is_bonded": "C to 1 Mo and 2 Si", "the_last_copy's_wavenumbers_cm-1": "446 504 851", "structure_Å": "C 7.17 7.00 0.90; C 0.46 6.88 0.84; C 10.54 2.22 0.30; C 10.34 5.41 0.36; C 4.67 8.55 0.27; C 4.14 2.24 0.46"}}, {"copies": 9, "per_nm²": 7.3, "mean_of_all_copies_eV": {"rev-vdW-DF2": 2.34, "r²SCAN+rVV10": 2.55, "optB88-vdW": 2.26, "RPBE": 2.67}, "in_rev-vdW-DF2": {"copies_by_their_bonds": {"C to 1 Mo and 2 Si": 4, "C to 3 Si": 2, "C to 1 Mo and 4 Si": 2, "C to 1 Mo and 3 Si": 1}, "bonds_to_the_slab_Å": {"C–Mo": "1.96 to 2.47", "C–Si": "1.76 to 2.30"}, "to_the_nearest_other_copy_Å": "3.04 to 3.27", "copies_under_a_slab_atom": 2, "mean_bader_charge_e": -2.1, "work_function_eV": 4.87, "largest_move_of_a_slab_atom_Å": 1.66, "the_last_copy_is_bonded": "C to 1 Mo and 3 Si", "the_last_copy's_wavenumbers_cm-1": "394 454 750", "structure_Å": "C 10.69 2.27 0.22; C 7.08 6.87 0.91; C 0.62 6.68 0.75; C 10.43 5.37 0.10; C 0.87 1.99 0.33; C -1.93 8.54 0.26; C 4.58 8.56 0.32; C 4.13 2.11 0.57; C 4.08 5.48 0.13"}}, {"copies": 10, "per_nm²": 8.1, "mean_of_all_copies_eV": {"rev-vdW-DF2": 2.36, "r²SCAN+rVV10": 2.58, "optB88-vdW": 2.31, "RPBE": 2.71}, "in_rev-vdW-DF2": {"copies_by_their_bonds": {"C to 1 Mo and 2 Si": 4, "C to 1 Mo and 3 Si": 2, "C to 1 Mo and 4 Si": 2, "C to 2 Mo and 3 Si": 1, "C to 3 Si": 1}, "bonds_to_the_slab_Å": {"C–Mo": "2.00 to 2.48", "C–Si": "1.79 to 2.13"}, "to_the_nearest_other_copy_Å": "2.87 to 3.07", "copies_under_a_slab_atom": 2, "mean_bader_charge_e": -2.12, "work_function_eV": 4.79, "largest_move_of_a_slab_atom_Å": 1.4, "the_last_copy_is_bonded": "C to 1 Mo and 2 Si", "the_last_copy's_wavenumbers_cm-1": "488 537 828", "structure_Å": "C 6.33 7.09 -0.58; C 7.27 1.94 -0.16; C 4.03 5.35 0.05; C 0.61 6.84 0.86; C 10.66 2.15 0.37; C 4.46 2.32 0.27; C 7.09 4.59 1.08; C -1.93 8.46 0.39; C 10.55 5.21 0.18; C 4.11 8.63 0.39"}}, {"copies": 11, "per_nm²": 8.9, "mean_of_all_copies_eV": {"rev-vdW-DF2": 2.38, "r²SCAN+rVV10": 2.58, "optB88-vdW": 2.33, "RPBE": 2.72}, "in_rev-vdW-DF2": {"copies_by_their_bonds": {"C to 1 Mo and 2 Si": 4, "C to 1 Mo and 3 Si": 3, "C to 1 Mo and 4 Si": 2, "C to 2 Mo and 3 Si": 1, "C to 3 Si": 1}, "bonds_to_the_slab_Å": {"C–Mo": "1.93 to 2.49", "C–Si": "1.76 to 2.14"}, "to_the_nearest_other_copy_Å": "2.82 to 3.24", "copies_under_a_slab_atom": 2, "mean_bader_charge_e": -2.15, "work_function_eV": 4.91, "largest_move_of_a_slab_atom_Å": 1.66, "the_last_copy_is_bonded": "C to 1 Mo and 2 Si", "the_last_copy's_wavenumbers_cm-1": "518 540 828", "structure_Å": "C 6.41 7.06 -0.52; C 7.29 1.95 0.12; C 4.19 5.44 0.10; C 0.77 6.85 0.80; C 10.28 2.27 0.49; C 4.04 2.05 0.84; C 7.72 4.72 1.04; C -1.89 8.54 0.33; C 0.88 1.87 0.20; C 10.73 5.33 -0.01; C 4.17 8.60 0.43"}}], "denser_layers": "With 12 copies DFT's relaxations left no such layer: one of the slab's atoms left its site (3 starts); two copies came within bonding distance (1 start). So the last row is where the search ended, and a real layer may saturate before or after it.", "lower_structures": ["In rev-vdW-DF2, with 10 in the cell, a start in which one of the slab's atoms left its site ended 0.35 eV a cell lower, so that layer is at best metastable."], "doubts": ["Some of these results are doubtful; see the notes after them."], "notes_on_the_results": {"doubts": ["With 3, 6, 9, 10, 11 in the cell, atoms of the slab move by up to 1.7 Å, which the listed structures don't show. So those energies include a lifting of atoms or a rebuilding of the face, which wasn't searched for itself. They can lie several eV a cell above the lowest, so no further copy's energy is listed between such a row and the next."]}, "run_times": ["a search for a fragment's layers with the learned potential PET-MAD (102 atoms): 2,417 s on 16 vCPUs (AMD EPYC).", "anneals by molecular dynamics, and relaxations with a learned potential, and not DFT, 7 runs (85 to 96 atoms): 39 to 132 s each on one shared H100.", "relaxations with a learned potential, and not DFT, 7 runs (85 to 96 atoms): 1 to 2 s each on one shared H100.", "rev-vdW-DF2 relaxation of a slab in our DFT code, 29 runs (84 to 96 atoms): 23 to 360 s each on 16 vCPUs (AMD EPYC).", "rev-vdW-DF2 single point on a slab in our DFT code, with a search for lower electronic states, 8 runs (84 to 95 atoms): 14 to 301 s each on 16 vCPUs (AMD EPYC).", "r²SCAN+rVV10 single point on a slab in our DFT code, with a search for lower electronic states, 7 runs (84 to 95 atoms): 67 to 150 s each on 16 vCPUs (AMD EPYC).", "optB88-vdW single point on a slab in our DFT code, with a search for lower electronic states, 7 runs (84 to 95 atoms): 33 to 49 s each on 16 vCPUs (AMD EPYC).", "RPBE single point on a slab in our DFT code, with a search for lower electronic states, 7 runs (84 to 95 atoms): 15 to 52 s each on 16 vCPUs (AMD EPYC).", "rev-vdW-DF2 force constants of an adsorbate by finite differences in our DFT code, 6 runs (85 to 95 atoms): 78 to 107 s each on 16 vCPUs (AMD EPYC)."]}